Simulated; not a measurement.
{"formula": "NaAcOSe", "space_group": "P4/nmm", "property": "spin–orbit splittings at the band edges", "method": {"name": "r²SCAN with spin–orbit coupling", "program": "dft", "known_error": "In our tests on 11 semiconductors with no atom heavier than tellurium, r²SCAN's split-off energies were typically 5% under the measured ones (in Carrier and Wei, arXiv:cond-mat/0403409), while its gaps are usually too narrow, and its spin splittings have had only one test against measurement (Sakano et al., arXiv:1205.3005)."}, "notes": ["The bands, and so the gap, were made self-consistent with spin–orbit coupling, with no atom moved.", "The crystal has an inversion, which with time reversal keeps every level twofold, so no band's spins are split.", "The remaining notes are on the crystal's structure and ground state.", "The gap in r²SCAN is typically 20 to 30% too narrow, by our tests.", "With spin–orbit coupling a gap in r²SCAN is usually too narrow, so it needn't be nearer the real one than the gap without."], "structure": {"origin_choice": 2, "cell": {"a": 4.296, "c": 9.886}, "sites": [["Na", "2a", 0.75, 0.25, 0], ["Ac", "2c", 0.25, 0.25, 0.374], ["O", "2b", 0.75, 0.25, 0.5], ["Se", "2c", 0.25, 0.25, 0.8103]], "relaxed_in": "r²SCAN", "starting_structure": "a calculated one from the Alexandria database"}, "values": {"r²SCAN_gap_without_the_coupling_eV": 3.15, "r²SCAN_gap_with_the_coupling_eV": 3.0, "valence_top_at": "Γ", "conduction_bottom_at": "Γ", "valence_spin_splitting_meV": 0, "valence_spin_splitting_coefficient_α_eV_Å": 0, "conduction_spin_splitting_meV": 0, "conduction_spin_splitting_coefficient_α_eV_Å": 0}, "ground_state": {"method": "r²SCAN", "program": "dft", "energy_above_hull_meV_per_atom": 16, "magnetic_order": "none"}, "notes_on_the_results": {"notes": ["Without the coupling, neither edge is a threefold level that lies clear of the other bands, so no split-off energy is given."]}, "run_times": {"this_property": ["r²SCAN+SOC single point with band energies (8 atoms, 64 k-points, with a search for the band edges over many further k-points): 56 s on 16 vCPUs (Intel Xeon)."]}}